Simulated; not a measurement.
{"formula": "Ce3TiSb5", "space_group": "P6_3/mcm", "property": "magnetic ground state among collinear orders", "method": {"name": "r²SCAN+rVV10", "program": "dft", "known_error": "On compounds of Ce, Yb and the actinides in our tests, it told rightly whether a magnet has a net moment or is an antiferromagnet in 29 of 41, and gave moments to 30 of 43 that have no magnetic order. Its competing phases and elements may have used any of our builds. Put on one zero, their energies agreed within 0.13 meV per atom in nine of ten, but about one magnetic run in fifty ended in another state."}, "notes": ["The moments are spins alone, and a site's is that within a sphere whose radius is about 0.4 of its atom's shortest bond.", "The values with spin–orbit coupling rest on a further run, with no atom moved and the spins started along c. All the others leave it out. A small change in Ce's spin doesn't show that the coupling matters little.", "The polarisation is averaged over about 0.1 eV.", "r²SCAN leaves the 4f electron of trivalent Ce at the Fermi level, which can make an insulator a metal. A partly filled 4f shell has several states in r²SCAN, and a calculation can end in one that is up to 0.1 eV per atom above the lowest.", "r²SCAN+rVV10 can give a metal moments that are too large, or that the real one lacks, and can choose the wrong order.", "The moment on Ce is the spin alone, without the orbital moment, which opposes the spin and is usually larger."], "caution": "Some of these results are doubtful; see the notes after them.", "structure": {"cell": {"a": 9.429, "c": 6.217}, "sites": [["Ce", "6g", 0.3833, 0, 0.25], ["Ti", "2b", 0, 0, 0], ["Sb", "4d", "1/3", "2/3", 0], ["Sb", "6g", 0.7479, 0, 0.25]], "relaxed_in": "r²SCAN+rVV10", "starting_structure": "a measured one from the Crystallography Open Database"}, "values": {"magnetic_order": "ferromagnetic", "kind_of_order_is_decided_in_this_method": false, "net_moment_μB_per_formula_unit": 2.97, "magnetisation_T": 0.14, "site_moments_μB": {"Ce": 0.96, "Ti": 0.07}, "spin_polarisation_at_fermi_level_percent": 43, "with_spin_orbit": {"sizes_of_spin_moments_μB": {"Ce": 0.94}, "net_spin_moment_μB_per_formula_unit": 2.92}, "without_it_on_the_same_k_points": {"sizes_of_spin_moments_μB": {"Ce": 0.96}, "net_spin_moment_μB_per_formula_unit": 3.02}, "list_of_orders": [{"order": "spins opposed in 1/3 of the Ce–Ce pairs at 3.81 Å, 1/3 at 4.77 Å and 2/3 at 5.08 Å", "energy_meV_per_magnetic_atom": -1.5}, {"order": "spins opposed in 2/3 of the Ce–Ce pairs at 3.81 Å, none at 4.77 Å and 2/3 at 5.08 Å", "energy_meV_per_magnetic_atom": -1.5}, {"order": "spins opposed in 1/3 of the Ce–Ce pairs at 3.81 Å, 2/3 at 4.77 Å and 2/3 at 5.08 Å", "energy_meV_per_magnetic_atom": -0.9}, {"order": "spins opposed in none of the Ce–Ce pairs at 3.81 Å, 2/3 at 4.77 Å and 2/3 at 5.08 Å", "energy_meV_per_magnetic_atom": -0.5}, {"order": "parallel spins", "energy_meV_per_magnetic_atom": 0}]}, "measured": ["The measured magnetic order of its Ce atoms is antiferromagnetic, at 2 K, by magnetisation and specific heat, on a single crystal (Ogasawara, thesis, 2019).", "The measured ordered moment of its Ce atoms is 2.15 μB, the greatest amplitude in two coexisting magnetic phases, at 1.5 K, by neutron diffraction, on a powder (Ritter et al., Journal of Physics Condensed Matter, 2021). In Ce the orbital moment opposes the spin and is often the larger, so the measured moment can't be compared with a calculated spin, and any nearness of the two is chance.", "A real order can be non-collinear, or repeat over a longer distance than any of the few arrangements that are calculated.", "An ordered moment that is measured by neutrons includes the orbital part, and in an antiferromagnet is lowered by zero-point fluctuations of the spins, while a calculated one is the spin within a sphere.", "Measured: ordered moment 2.15 μB (for Ce, 1.5 K, neutron powder diffraction)."], "ground_state": {"method": "r²SCAN+rVV10", "program": "dft", "energy_above_hull_meV_per_atom": 0}, "notes_on_the_results": {"notes": ["By their coarse meshes of k-points, the list's energies can be several meV off.", "The magnetic order is undecided, since the lowest states are too close to rank with confidence. One of them has a net moment of 1.0 μB per formula unit, and the values are for another.", "This is the lowest state found from 15 collinear starts. The list's distances and energies, per Ce, are from rougher runs with fewer k-points, on the structure relaxed from parallel spins. With the full k-points, and relaxed only where that promised a gain, the best other state lies 0.9 meV per Ce higher. The list leaves out further states, from 0.0 up."]}}